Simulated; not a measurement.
{"formula": "Cd(BH4)2", "space_group": "P4_2nm", "property": "Bader charges", "method": {"name": "r²SCAN, with Bader's analysis of the density", "program": "our DFT code", "known_error": "In our tests on over 100 crystals, our DFT code's and VASP's mean charges of an element differed by 0.01 e in the median, and by about 0.3 e at most, in perchlorates, where our DFT code's match a calculation with all the electrons."}, "notes": ["A Bader charge is not an oxidation state: in a salt it's usually smaller, and in an alloy it also counts how the atoms share the space.", "Our own script averages the atoms' charges, and gives any maximum of the density on a bond between two like atoms of a non-metal or metalloid to those atoms.", "The remaining notes are on the crystal's structure and ground state.", "The gap in r²SCAN is typically 20 to 30% too narrow, by our tests."], "values": {"mean_charges_e": {"Cd": 1.16, "B": 1.76, "H": -0.59}, "mean_basin_volumes_Å3": {"Cd": 18.6, "B": 3.9, "H": 9.7}}, "structure": {"cell": {"a": 6.014, "c": 5.771}, "sites": [["Cd", "2a", 0, 0, 0], ["B", "4c", 0.2291, 0.2291, 0.2683], ["H", "4c", 0.2042, 0.2042, 0.4733], ["H", "4c", 0.3669, 0.3669, 0.2016], ["H", "8d", 0.054, 0.3017, 0.1892]], "relaxed_in": "r²SCAN", "starting_structure": "a calculated one from the Materials Project"}, "ground_state": {"method": "r²SCAN", "program": "our DFT code", "energy_above_hull_meV_per_atom": 34, "magnetic_order": "none"}, "run_times": {"this_property": ["Our DFT code, r²SCAN single point with Bader charges (22 atoms, 180 k-points): 23 s on 4 vCPUs (AMD EPYC)."]}}